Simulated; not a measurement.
{"fragment": "CH2CC", "formula": "C3H2", "face": "TaSi₂(10-12)", "about": "Part of a network of reactions for the thermal atomic layer deposition of TaSi2 on itself. The slab was cut from the crystal at rev-vdW-DF2's lattice (a = 4.800, c = 6.586 Å), and is 7.6 Å thick, with its lowest 52% of atoms held and Si outermost. In rev-vdW-DF2 it had the lowest surface energy of 24 endings of 6 low-index faces that aren't polar, each in its smallest cell, at chemical potentials midway between those of the film's equilibria with its two neighbouring solids. In rev-vdW-DF2's tests of this slab with Cl, CO and an adatom, a finer k-mesh than the energies' moved an energy of adsorption by up to 0.009 eV (0.6%), a wider cell (where the site was the same) by 0.01 eV (0.7%), and more held layers by 0.06 eV (3.8%), where the percentages are of those energies' mean size.", "method": "Plane-wave PAW DFT. rev-vdW-DF2 made the structures and vibrations, from starts that learned potentials proposed, and r²SCAN+rVV10, optB88-vdW and RPBE are single points on those structures. optB88-vdW is close kin to rev-vdW-DF2, so their agreement shows little, and RPBE has no dispersion, so it binds large fragments too weakly. A star marks what is adsorbed. Each fragment is alone in its cell on a clean face, where a film that grows is crowded and rough. Energies are electronic, with no zero-point energy unless they say so. The slab is Ta27Si60, with its lowest 45 atoms held, in a cell of 1.53 nm² by 22.5 Å, with a dipole correction. Its k-mesh is 2×2 shifted for structures and 3×3 shifted for energies, which are extrapolated from a Gaussian smearing of 0.2 eV. Each energy had a search for lower electronic states. rev-vdW-DF2's also tested for a magnet, and the other methods have spin only where it found one. Free molecules and solids were relaxed in rev-vdW-DF2 too, in cells and meshes of their own, and each method has one cutoff for them and the slab. Atoms count as bonded within 1.22 times the sum of their covalent radii plus 0.1 Å, and hollows of different stacking aren't told apart. Wavenumbers are with the slab held still, so by the reduced mass the stretch of a bond to one of its atoms is too low, by up to about half where that atom is much the lighter.", "search": "The learned potential PET-MAD relaxed 112 starts, which were made by docking it at random sites. It then tried 64 changes to the lowest. Another learned potential relaxed 144 more starts. DFT relaxed 5 of the proposed structures.", "known_errors": ["Against 9 binding energies of H, O and small molecules on Ru, Rh and Ir, derived from measurements, the mean absolute error was 0.33 eV (29% of the mean size) in rev-vdW-DF2, 0.49 (43%) in r²SCAN+rVV10, 0.33 (29%) in optB88-vdW and 0.29 (25%) in RPBE. In rev-vdW-DF2, all of them were too strong. RPBE's error is mostly that of NH₃ and two alkanes, which it binds too weakly or not at all. In rev-vdW-DF2, 7 differences between them of over 0.2 eV (0.61 on average) were 25% off, and 100% had the right sign. So rev-vdW-DF2 missed our pass mark (0.2 eV and 25%, with differences under 50% off and 85% right in sign). Trends between faces are barely tested. No measured case had a halogen, a precursor or a large ligand, or was on Mo or a compound.", "A random 75 early fragments were searched again, about three times as hard and from another seed. In rev-vdW-DF2 that found a state over 0.1 eV lower (3% of a mean formation energy) in 6 of them, by at most 0.8 eV. The larger ones among them had had about 50 to 65 starts on PET-MAD, where later ones have 112."], "first_starts_that_became_something_else_on_PET-MAD": {"cyclo[CCCH2]*": 1}, "formation_energy_eV": {"reaction": "3 CH4(g) → CH2CC* + 5 H2(g)", "rev-vdW-DF2": 3.42, "r²SCAN+rVV10": 3.84, "optB88-vdW": 3.46, "RPBE": 4.59, "range": "1.17 eV, 31% of their mean size (0.42 eV without RPBE)", "signs": "agree"}, "in_rev-vdW-DF2": {"bonded": "C to 2 Si and 1 Ta; C to 1 Si and 1 Ta; C to 2 Ta; H to 1 Ta", "bonds_to_the_slab_Å": {"C1–Si(s)": [1.89, 1.9], "C1–Ta(s)": [2.34], "C2–Si(s)": [1.89], "C2–Ta(s)": [2.29], "C3–Ta(s)": [2.48, 2.58], "H4–Ta(s)": [2.19]}, "own_bonds_Å": {"C1–C2": 1.43, "C2–C3": 1.45, "C3–H4": 1.13, "C3–H5": 1.1}, "bader_charge_e": -2.62, "bader_charges_e": {"C1": -1.52, "C2": -0.77, "C3": -0.33, "H4": -0.03, "H5": 0.04}, "work_function_eV": {"clean": 4.94, "with_it": 4.75}, "d_band_centre_of_the_bonded_atoms_when_clean_eV": 0.59, "largest_move_of_a_slab_atom_Å": 0.48, "wavenumbers_cm-1": "262 306 367 456 542 611 685 719 961 977 1078 1265 1373 2596 3004", "poses_and_their_eV_above_it_on_the_structures_mesh": [["C to 2 Si and 1 Ta; C to 1 Si and 1 Ta; C to 2 Ta; H to 1 Ta", 0.0], ["C to 1 Si and 2 Ta; C to 2 Ta; C to 1 Si", 0.3], ["C to 1 Si and 2 Ta; C to 1 Ta", 0.31], ["C to 1 Si and 2 Ta; C to 1 Ta; C to 1 Si", 0.41]], "structure_Å": "C1 0.00 0.00 0.32; C2 1.27 -0.62 0.50; C3 2.51 0.13 0.57; H4 3.39 -0.52 0.87; H5 2.57 1.07 1.13; Ta(s) 1.32 0.32 -1.59; Si(s) -1.40 -0.86 -0.60; Si(s) -0.29 1.87 0.14; Si(s) 1.80 -2.22 -0.35; Ta(s) 4.19 -0.81 -1.15"}, "run_times": ["a search for a fragment's poses with the learned potential PET-MAD (92 atoms): 528 s on 16 vCPUs (Intel Xeon).", "relaxations with a learned potential, and not DFT (92 atoms): 11 s on one shared H100.", "rev-vdW-DF2 relaxation of a slab, 6 runs (87 to 92 atoms): 36 to 506 s each on 16 vCPUs (AMD EPYC, Intel Xeon).", "rev-vdW-DF2 single point on a slab, with a search for lower electronic states, 3 runs (87 to 92 atoms): 24 to 995 s each on 16 vCPUs (AMD EPYC, Intel Xeon).", "r²SCAN+rVV10 single point on a slab, with a search for lower electronic states, 2 runs (87 to 92 atoms): 109 to 195 s each on 16 vCPUs (AMD EPYC).", "optB88-vdW single point on a slab, with a search for lower electronic states, 2 runs (87 to 92 atoms): 45 to 264 s each on 16 vCPUs (AMD EPYC, Intel Xeon).", "RPBE single point on a slab, with a search for lower electronic states, 2 runs (87 to 92 atoms): 39 to 104 s each on 16 vCPUs (AMD EPYC, Intel Xeon).", "rev-vdW-DF2 force constants of an adsorbate by finite differences in the DFT code (92 atoms): 891 s on 16 vCPUs (Intel Xeon)."]}